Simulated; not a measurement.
{"formula": "AsTe2", "space_group": "C2/m", "property": "electric field gradients and quadrupole couplings", "method": {"name": "r²SCAN+rVV10", "program": "dft", "known_error": "In our tests on 74 crystals, 83 quadrupole couplings of various elements lay typically 10% from the measured ones, and within 25% four times in five, though small ones can be far off."}, "notes": ["The gradients are for atoms at rest. Vzz is the tensor's principal value of largest size. A coupling is the size of eQVzz/h, for the isotope's tabulated quadrupole moment Q (Stone, IAEA, INDC(NDS)-0833, 2021). A site's number counts its element's sites in the structure's order.", "Spin–orbit coupling is left out, which can move the gradients at and beside Te. In our tests it moved some heavy elements' by next to nothing, and Bi's in Bi₂Se₃ by over half."], "caution": "Some of these results are doubtful; see the notes after them.", "values": {"sites": {"As": {"Vzz_1e21_V_per_m2": -7.86, "asymmetry": 0.51, "Vzz_axis": "towards a neighbouring Te", "isotope": "75As", "quadrupole_coupling_size_MHz": 59.1, "highest_NQR_line_MHz": 30.8}, "Te1": {"Vzz_1e21_V_per_m2": 32.9, "asymmetry": 0.04}, "Te2": {"Vzz_1e21_V_per_m2": 44.6, "asymmetry": 0.06}}}, "structure": {"cell": {"a": 15.045, "b": 4.037, "c": 5.909, "beta": 100}, "sites": [["As", "4i", 0.1812, 0, 0.2433], ["Te", "4i", 0.1803, 0, 0.705], ["Te", "4i", 0.4623, 0, 0.7715]], "relaxed_in": "r²SCAN+rVV10", "starting_structure": "a calculated one from the Alexandria database"}, "ground_state": {"method": "r²SCAN+rVV10", "program": "dft", "energy_above_hull_meV_per_atom": 58, "magnetic_order": "none"}, "notes_on_the_results": {"notes": ["By Löwdin's projections, As's p orbital along the axis of Vzz holds 1.09 electrons, and the two across it 1.00 each on average. These counts move charge from anions to cations, so they compare only between sites with like neighbours, and to about 0.03 electron. In our tests an imbalance of under 0.2 electron followed the gradient poorly.", "At Te1 and Te2, a coarser mesh of k-points may change the gradient by up to a quarter, or by 0.04 × 10²¹ V/m² where it is small.", "The remaining notes are on the crystal's structure and ground state.", "Another structure of this formula, one built by analogy with a form of AsS₂, in space group P2_1, whose strongest bonds, judged by their lengths, form chains, lies 10 meV per atom below the crystal."]}, "run_times": {"this_property": ["r²SCAN+rVV10 single point with electric field gradients, 2 runs (6 atoms): 14 s (1,200 k-points) and 28 s (2,400 k-points) on 16 vCPUs (AMD EPYC).", "r²SCAN+rVV10 single point (6 atoms, 576 k-points): 13 s on 16 vCPUs (AMD EPYC).", "Together these used 15 vCPU-minutes."]}}